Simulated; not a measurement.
{"property": "capture of carriers at a defect's level", "host": "β-Si₃N₄", "formula": "Si3N4", "space_group": "P6_3/m", "defect": "Mg on a site of Si next to a vacancy of N", "symbol": "Mg_Si–v_N", "level": "(+1/0)", "lies_on": "site 1 of N's 2 kinds (3 Si at a mean 1.73 Å in the crystal)", "series": ["Capture at the levels of Mg_Si–v_N in β-Si₃N₄", "Capture at the (+1/0) level of Mg_Si in β-Si₃N₄, alone and with a neighbouring defect", "Capture at the (+1/0) level of v_N in β-Si₃N₄, alone and with a neighbouring defect"], "method": "Every value is calculated by DFT, and not measured, in our plane-wave PAW DFT code. Each is under its method's name: the screened hybrid HSE06; DD-r²SCAN, which is r²SCAN with a share of 1/ε∞ = 0.248 of unscreened exact exchange; the middle-range hybrid HISS; or plain r²SCAN, whose gap is too narrow. The cell has 168 sites, on r²SCAN's lattice, with one mean-value k-point and smooth cutoffs centred on 480 eV (HSE06 and HISS) and 510 eV (DD-r²SCAN and r²SCAN). Each charge's start came from a search of many sites, shapes and spins in r²SCAN and HSE06, on an earlier build. HSE06 relaxed those starts. To find two states that a downhill path joins, one charge's structure is then given the other charge and relaxed. Each method relaxed both states at those spins, and followed each along the line through the minima, with closed shells kept unpolarised. Lower electronic states were searched for at both minima's structures, and not at the other points. The points take a looser SCF tolerance than the default, which moved a test's energy by under 0.2 meV. Where the carrier leaves its orbital on the defect, the difference of the two curves is extended as a straight line. Levels have Kumagai and Oba's correction (Phys. Rev. B 89, 195205), and count from that method's own band edges. The ions beyond the cell are added, as a second vibration that a point charge displaces, to the relaxation energies, Huang–Rhys factors, light, barriers and cross-sections. Cross-sections follow Alkauskas, Yan and Van de Walle (Phys. Rev. B 90, 075202), on each method's anharmonic curves. All take HSE06's electron–phonon coupling with the bands within 26 meV of the edge, uncorrected for the cell's charge, and a point charge's Sommerfeld factor at HSE06's harmonic mean mass. That analysis is by our own code. There is no spin–orbit coupling, dispersion term, vibrational entropy or narrowing of the gap by vibrations.", "lab_check": {"result": "This kind missed most of the marks that were set before it was compared with measurements. Only its levels passed. The figures are HSE06's, mostly for Si, Ge and GaN, and no gate oxide or silicon nitride was checked.", "levels": "Passed in HSE06 and DD-r²SCAN, and missed in the other two. 55 of 57 were found, and missed by 0.13 eV on average (10% of the gap), and by up to 0.67. DD-r²SCAN's missed by 0.13, HISS's by 0.18 and r²SCAN's by 0.28. Differences within a host missed by 0.14 eV, which is 90% of their mean size, though those over 0.2 eV had the right sign in 93% of pairs. The only three in oxides (Ga₂O₃ and ZnO) were all about 0.4 eV too shallow (34 to 71% of their depth). HSE06's gaps of GaN and AlN are 8% too narrow, and the other hybrids' 5 to 16% too wide. Oxides' gaps may be further off.", "relaxation_energies": "Missed. 20 were too large by 0.17 eV on average (53% of the measured mean), as an offset and not a factor, and the other hybrids' were larger still. In GaN about 0.07 eV of that comes from how the measured ones are defined. Changes within a host were good to 28%, and those over 0.1 eV had the right sign in 96% of pairs. Ten phonon energies were 37% too low, largely as they leave out the ions beyond the cell.", "light": "Missed. All 16 energies were too low, by 0.45 eV on average (17%; DD-r²SCAN's missed by 12% and HISS's by 11%) and by up to 1.3 in ZnO, though changes over 0.2 eV within a host all had the right sign. Ten widths in GaN were within 11% on average, but their order was unreliable.", "cross_sections": "Missed badly. 30 of 44 got a value. The 16 that release under three times their relaxation energy were off by a median factor of 10, and by up to 10⁵. The other 14 were off by a median factor of about 6,000, and by up to 10¹⁰ or more, nearly all too low, as were all 7 at attractive centres.", "barriers": "Missed. The cross-sections' own had a value for only 11, which missed by 0.02 eV on average, or as much as their size. Of the 16 classical barriers on the curves, 8 were under 0.1 eV, and the rest were 0.12 to 2.3 eV. So a high barrier or a small cross-section here doesn't show that the real capture is slow."}, "known_error": "A random sample, of 69 levels of 25 defects, was repeated in HSE06 in a cell about twice as large, at one k-point. In gaps over 2 eV the levels moved by 0.3% of the gap on average, the relaxation energies by 1.5% of their mean and the barriers by 5% of theirs. In narrower gaps those were 1.3%, 7% and 27%, the last mostly in a few cases. Cross-sections typically moved under twofold, but at worst by over 10⁵ (in Ge). By the later, fuller set of those repeats, about one in nine distances between the minima, and one in seven Huang–Rhys factors, moved by 10% or more. Searching 26 crossings in all coordinates changed their barriers by about 20% of their mean, and lowered 5 by over 0.1 eV. In a small cell, VASP's HSE06 repeated 172 sums of the two relaxation energies to 0.3% of their mean in the wider gaps, and to 0.5% in the narrower. In one more it ended in another electronic state, and was 55% higher. A barrier that rests on an extended curve is rough. Searching 61 defects again, with three times the random moves, found a lower state at 7 of their 183 stable charges (4%).", "definitions": "Q is the mass-weighted distance along the straight line from the higher charge's minimum (x = 0) to the lower's (x = 1). A charge's relaxation energy is its energy at the other's structure above its own minimum. Its phonon energy is from the cell's curvature along Q about that minimum, and its Huang–Rhys factor counts the phonons in its relaxation. A barrier on the curves is the least classical energy at which the two states meet, with the carrier at its band's edge. Tunnelling or a crossing off the line can make a real activation energy far lower, and a repulsive centre's field adds to it. Marcus's is (released − λ)²/4λ, for the mean relaxation energy λ, where the two are within twofold. A capture is inverted if it releases more than the final charge's relaxation energy. Light's energies are vertical ones, between the level and that band's edge. They're given where they lie in the gap and both charges keep the carrier on the defect, and don't show that it glows. A width is at half height, for a Gaussian. It takes one vibration along the line for all those in the cell, and so is narrower than they would give wherever soft and stiff ones both take part. A cross-section is for direct capture by many phonons alone, into one final structure, and is the coefficient over √(3kT/m), with the density-of-states mass. It leaves out capture through excited or hydrogen-like states, other vibrations, Auger capture and light, so a real one can be far larger. The carrier is taken to be in its band, though many oxides trap holes by themselves. A host's atom between the sites, with an empty site beside it, has sometimes just swung aside by about 1 Å, with its bonds whole. A small v is a vacancy.", "notes_with_values_in_HSE06_unless_they_name_another_method": ["Some of these results are doubtful; see the notes after them."], "band_gap_eV": {"HSE06": 5.77, "DD-r²SCAN": 6.95, "HISS": 6.62, "r²SCAN": 4.99}, "level_above_valence_band_eV": {"HSE06": 1.66, "DD-r²SCAN": 2.17, "HISS": 2.23, "r²SCAN": 0.9}, "distance_between_the_minima_u½Å": {"HSE06": 3.92, "DD-r²SCAN": 3.69, "HISS": 3.59, "r²SCAN": 3.88}, "longest_move_of_an_atom_Å": {"HSE06": 0.49, "DD-r²SCAN": 0.52, "HISS": 0.55, "r²SCAN": 0.49}, "part_of_each_relaxation_energy_from_ions_beyond_the_cell_eV": 0.21, "states": [{"charge": 1, "net_spin_μB": 0, "structure_in_HSE06": "One Mg lies on a 4-fold site of Si, with 3 N at 1.90 to 1.91 Å. A 3-fold site of N is empty, 1.82 Å from the Mg.", "relaxation_energy_eV": {"HSE06": 1.73, "DD-r²SCAN": 1.8, "HISS": 1.87, "r²SCAN": 1.46}, "phonon_energy_meV": {"HSE06": 28, "DD-r²SCAN": 30, "HISS": 31, "r²SCAN": 28}, "Huang_Rhys_factor": {"HSE06": 55.0, "DD-r²SCAN": 54.0, "HISS": 55.0, "r²SCAN": 46.0}}, {"charge": 0, "net_spin_μB": 1, "structure_in_HSE06": "One Mg lies on a 4-fold site of Si, with 3 N at 1.93 to 1.94 Å. A 3-fold site of N is empty, 1.65 Å from the Mg.", "relaxation_energy_eV": {"HSE06": 2.17, "DD-r²SCAN": 2.17, "HISS": 2.19, "r²SCAN": 2.13}, "phonon_energy_meV": {"HSE06": 38, "DD-r²SCAN": 40, "HISS": 43, "r²SCAN": 37}, "Huang_Rhys_factor": {"HSE06": 54.0, "DD-r²SCAN": 51.0, "HISS": 48.0, "r²SCAN": 54.0}}], "electron_capture": {"reaction": "Mg_Si–v_N(+1) + e⁻ → Mg_Si–v_N(0)", "centre": "attractive", "energy_released_eV": {"HSE06": 4.1, "DD-r²SCAN": 4.78, "HISS": 4.39, "r²SCAN": 4.09}, "barrier_rests_on_an_extended_curve_in": "HSE06, DD-r²SCAN, HISS and r²SCAN", "Marcus's_barrier_eV": {"HSE06": 0.6, "DD-r²SCAN": 0.99, "HISS": 0.69, "r²SCAN": 0.73}, "emitted_light_eV": {"HSE06": 1.94, "DD-r²SCAN": 2.61, "HISS": 2.21, "r²SCAN": 1.95}, "its_width_at_0_K_eV": {"HSE06": 0.63, "DD-r²SCAN": 0.67, "HISS": 0.64, "r²SCAN": 0.64}, "absorbed_light_that_frees_the_carrier_eV": {"DD-r²SCAN": 6.58, "HISS": 6.26}, "doubts_on_the_cross_section": "With the coupling at Mg_Si–v_N(+1) instead, HSE06 gives 6.2e-20 cm². An attractive centre often captures much faster through its hydrogen-like states.", "direct_multiphonon_cross_section_at_300_K_cm²": {"HSE06": 5.2e-21, "DD-r²SCAN": 2.7e-24, "r²SCAN": 5.3e-21}, "its_range_among_the_hybrids_in_decades": 3.3, "in_HSE06": {"coupling_eV_per_u½Å": 0.0021, "coupling_taken_at": "Mg_Si–v_N(0)", "Sommerfeld_factor_at_300_K": 14.0, "coefficient_at_300_K_cm³_per_s": 7.2e-14, "cross_section_cm²": {"150 K": 5.9e-22, "450 K": 3.8e-20}, "its_activation_energy_near_300_K_eV": 0.12}}, "hole_capture": {"reaction": "Mg_Si–v_N(0) + h⁺ → Mg_Si–v_N(+1)", "centre": "neutral", "energy_released_eV": {"HSE06": 1.66, "DD-r²SCAN": 2.17, "HISS": 2.23, "r²SCAN": 0.9}, "barrier_rests_on_an_extended_curve_in": "DD-r²SCAN", "barrier_on_the_curves_eV": {"HSE06": 0.0, "DD-r²SCAN": 0.03, "HISS": 0.03}, "Marcus's_barrier_eV": {"HSE06": 0.01, "DD-r²SCAN": 0.0, "HISS": 0.01, "r²SCAN": 0.11}, "emitted_light_eV": {"DD-r²SCAN": 0.37, "HISS": 0.36}, "absorbed_light_that_frees_the_carrier_eV": {"HSE06": 3.83, "DD-r²SCAN": 4.34, "HISS": 4.42, "r²SCAN": 3.04}, "doubts_on_the_cross_section": "The coupling along the line is very weak, as it is where symmetry forbids it, so other vibrations, or a band just past the edge, may carry the capture.", "direct_multiphonon_cross_section_at_300_K_cm²": {"HSE06": 2.3e-16, "DD-r²SCAN": 1e-16, "r²SCAN": 8.1e-18}, "its_range_among_the_hybrids_in_decades": 0.4, "in_HSE06": {"coupling_eV_per_u½Å": 0.0028, "coupling_taken_at": "Mg_Si–v_N(+1)", "Sommerfeld_factor_at_300_K": 1.0, "coefficient_at_300_K_cm³_per_s": 2.7e-09, "cross_section_cm²": {"150 K": 3.7e-16, "450 K": 1.7e-16}, "its_activation_energy_near_300_K_eV": -0.02}}, "agreement_between_methods": {"the_level_lies": {"in the gap's lower half": "HSE06, DD-r²SCAN, HISS and r²SCAN"}, "the_lower_barrier_on_the_curves_is": {"the hole's": "HSE06, DD-r²SCAN, HISS and r²SCAN"}, "the_electron's_capture_is": {"inverted": "HSE06, DD-r²SCAN, HISS and r²SCAN"}, "the_hole's_capture_is": {"not inverted": "HSE06 and r²SCAN", "inverted": "DD-r²SCAN and HISS"}, "range_of_λ_among_the_hybrids_as_percent_of_its_mean": 4}, "atoms_in_HSE06": {"orbital_that_takes_the_carrier": "By Löwdin's projections at x = 0.4 and one k-point, which can make like atoms differ, it has 25% on Si1 (mostly p), 24% on Si2 (mostly p), 14% on Mg1 (mostly s) and 5% on N5 (mostly p), and 2% on the half of the atoms that is furthest from the defect.", "bonds_and_near_distances_that_change_most_Å_from_+1_to_0": ["Si2–Si1 4.291 → 3.421", "Mg1–Si1 3.784 → 3.205", "Si2–Mg1 3.680 → 3.106", "Si2–N4 1.654 → 1.688", "N3–Mg1 1.910 → 1.944", "N7–Si1 1.659 → 1.690", "N6–Si1 1.659 → 1.690", "N5–Si1 1.662 → 1.690", "N2–Mg1 1.904 → 1.931"], "shortest_distances_between_a_vacancy's_neighbours_Å": ["Si–Mg 3.68 → 3.11 (3.00 in the perfect crystal)", "Mg–Si 3.78 → 3.20 (3.00 in the perfect crystal)", "Si–Si 4.29 → 3.42 (3.00 in the perfect crystal)"], "columns": "atom | place at x = 0, in Å from the defect's middle | move to x = 1, in Å | moments at x = 0 and 1, in μB | Bader charges likewise", "nearest_atoms": ["Mg1 | -0.70 0.58 0.00 | 0.16 -0.09 0.00 | 0.00 0.11 | 1.70 1.68", "N1 | -0.59 1.54 -1.64 | -0.01 -0.02 0.01 | 0.00 0.00 | -2.38 -2.38", "N2 | -0.60 1.54 1.64 | -0.01 -0.02 -0.01 | 0.00 0.00 | -2.38 -2.38", "N3 | -2.12 -0.71 0.00 | 0.02 0.02 0.00 | 0.00 0.01 | -2.38 -2.37", "Si1 | 0.42 -3.03 0.00 | 0.07 0.49 0.00 | 0.00 0.24 | 3.08 2.70", "Si2 | 2.97 0.42 0.00 | -0.43 -0.23 0.00 | 0.00 0.23 | 3.07 2.71", "N4 | 2.16 1.86 0.00 | -0.06 -0.04 0.00 | 0.00 0.05 | -2.38 -2.38", "N5 | 2.08 -3.06 0.00 | 0.03 0.04 0.00 | 0.00 0.06 | -2.37 -2.38", "N6 | -0.31 -2.91 1.48 | 0.01 0.06 -0.02 | 0.00 0.03 | -2.39 -2.38", "N7 | -0.31 -2.91 -1.48 | 0.01 0.06 0.02 | 0.00 0.03 | -2.39 -2.38"]}, "curves_in_HSE06": {"columns": "x | Q in u½Å | the cell's energy in eV above its own minimum, of Mg_Si–v_N(+1) | of Mg_Si–v_N(0). Brackets mark a point that the curve leaves out, as one charge's electrons are changing their state there or before it, and a dash one that wasn't obtained.", "points": ["-1.24 | -4.85 | 2.621 | –", "-0.93 | -3.67 | 1.424 | –", "-0.63 | -2.47 | 0.616 | –", "-0.31 | -1.21 | 0.142 | (2.189)", "0.00 | 0.00 | 0.000 | 1.962", "0.20 | 0.78 | 0.060 | 1.351", "0.40 | 1.57 | 0.239 | 0.811", "0.60 | 2.35 | 0.544 | 0.382", "0.80 | 3.14 | 0.976 | 0.101", "1.00 | 3.92 | 1.525 | 0.000", "1.24 | 4.86 | (2.214) | 0.155", "1.47 | 5.76 | (2.570) | 0.588", "1.76 | 6.91 | – | (0.890)", "2.37 | 9.30 | – | (4.285)"]}, "host_crystal": {"primitive_cell_Å": ["0.0000 0.0000 -2.9061", "3.8027 -6.5865 0.0000", "-7.6055 0.0000 0.0000"], "supercell_matrix": [[0, 2, 1], [0, 1, -1], [-4, -1, 0]], "nearest_image_Å": 13.2, "means_over_directions_in_r²SCAN": {"optical_permittivity": 4.02, "static_permittivity": 7.75, "mean_longitudinal_optical_phonon_meV": 130}, "masses_of_one_band_and_valley_in_HSE06": {"electron": {"density_of_states": 0.71, "harmonic_mean": 0.47}, "hole": {"density_of_states": 1.0, "harmonic_mean": 0.96}}}, "notes_on_the_results": {"notes_with_values_in_HSE06_unless_they_name_another_method": ["At the other charge's structure Mg_Si–v_N(+1) has a lower electronic state than the one whose values are given: by 0.15 eV in r²SCAN (net spin 0 μB).", "Mg_Si–v_N(0) is never the lowest charge (a negative U), by at least 0.35 eV: +1 and -1 are equal at 1.31 eV from the valence band's edge.", "In HISS an atom ended over 0.25 Å from its start, so the values are for another structure than HSE06's.", "In r²SCAN the curves leave out one or more points at or between the minima, from where the energy or slope breaks from their trend, so barriers beyond that are less sure."]}, "run_times": ["HSE06 relaxation and search for lower electronic states in our DFT code, 3 runs (167 atoms): 16 to 38 s each on one H200.", "HSE06 in our DFT code: both charges' relaxations, the points of both curves, and the searches for lower electronic states (167 atoms): 104 s on one H200.", "HSE06 relaxation of the perfect supercell, and band edges in the primitive cell, in our DFT code (168 atoms): 27 s on one H200.", "HSE06 electron–phonon couplings with the band edges in our DFT code (167 atoms): 89 s on one H200.", "DD-r²SCAN in our DFT code: both charges' relaxations, the points of both curves, and the searches for lower electronic states (167 atoms): 173 s on one H200.", "DD-r²SCAN relaxation of the perfect supercell, and band edges in the primitive cell, in our DFT code (168 atoms): 17 s on one H200.", "HISS in our DFT code: both charges' relaxations, the points of both curves, and the searches for lower electronic states (167 atoms): 216 s on one H200.", "HISS relaxation of the perfect supercell, and band edges in the primitive cell, in our DFT code (168 atoms): 37 s on one H200.", "r²SCAN in our DFT code: both charges' relaxations, the points of both curves, and the searches for lower electronic states (167 atoms): 390 s on 32 vCPUs (AMD EPYC).", "r²SCAN relaxation of the perfect supercell, and band edges in the primitive cell, in our DFT code (168 atoms): 12 s on 32 vCPUs (AMD EPYC)."]}